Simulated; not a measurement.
{"formula": "BaRuIrSi2", "space_group": "I-4m2", "property": "Mössbauer parameters", "of": {"nucleus": "193Ir"}, "method": {"name": "r²SCAN", "program": "dft", "known_error": "These runs use's own PAW data, which differ from the ground state's."}, "notes": ["Spin–orbit coupling is left out, which can move the gradients at and beside Ir. In our tests it moved some heavy elements' by next to nothing, and Bi's in Bi₂Se₃ by over half."], "structure": {"cell": {"a": 4.206, "c": 11.516}, "sites": [["Ba", "2a", 0, 0, 0], ["Ru", "2c", 0, 0.5, 0.25], ["Ir", "2d", 0, 0.5, 0.75], ["Si", "4e", 0, 0, 0.3431]], "relaxed_in": "r²SCAN", "starting_structure": "a calculated one from the Alexandria database"}, "values": {"sites": {"Ir": {"isomer_shift_mm_per_s": 0.1, "quadrupole_splitting_mm_per_s": 3.37, "Vzz_1e21_V_per_m2": 21.8, "asymmetry": 0, "Vzz_axis": "along c"}}}, "ground_state": {"method": "r²SCAN", "program": "dft", "energy_above_hull_meV_per_atom": 19, "magnetic_order": "none"}, "notes_on_the_results": {"notes": ["The parameters are for atoms at rest. Velocities are for the γ ray of 73 keV. The splitting has the sign of eQVzz, for the ground level's tabulated quadrupole moment Q of +751 mb (Stone, IAEA, INDC(NDS)-0833, 2021).", "By Löwdin's projections in the DFT code, Ir's d orbitals hold 8.11 electrons, and dxy + dx²−y² − (dxz + dyz)/2 − dz² is −0.23, with z along the axis of Vzz. These counts move charge from anions to cations, so they compare only between sites with like neighbours, and to about 0.03 electron. A positive imbalance makes Vzz more positive, but uneven p orbitals, which aren't counted, often outweigh it.", "The isomer shift is against Ir metal, from the density at the nucleus by a straight line that is fitted to the measured shifts of 7 sites. So few sites make the known error itself unsure, and five of them are complex ions, which we calculated in salts of our own choice."]}, "run_times": {"this_property": ["r²SCAN single point with electric field gradients (5 atoms, 4,000 k-points): 62 s on 4 vCPUs (Intel Xeon).", "r²SCAN single point with electric field gradients on a coarser k-mesh as a check (5 atoms, 1,944 k-points): 11 s on 4 vCPUs (AMD EPYC).", "r²SCAN single point (5 atoms, 864 k-points): 15 s on 4 vCPUs (AMD EPYC).", "Together these used 5.9 vCPU-minutes."]}}